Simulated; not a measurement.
{"formula": "AgScP2S6", "space_group": "P-31c", "property": "vacancy", "of": {"defect": "Sc vacancy", "ends_as": "Ag on Sc's site beside a vacancy of Ag", "charge": 0}, "method": {"name": "r²SCAN+rVV10 supercell, relaxed in a fixed cell", "program": "dft", "known_error": "In 25 pure metals the vacancy's energy was 0.3 eV from the measured one on average and up to 1.1 eV off, and five vacancies other than O's in compounds with a gap were 0.2 to 1.1 eV too low; no alloy or metallic compound was checked, and of magnetic compounds only two oxides, whose O vacancies were 0.3 and 0.9 eV too high."}, "notes": ["It is in a supercell of 60 atoms that repeats every 10.7 Å.", "In the compound the chemical potential of Sc is at most its element's, and wherever it is lower, the vacancy costs less by as much.", "Only the neutral defect was calculated, though in a crystal with a gap a charged one may cost less.", "The remaining notes are on the crystal's structure and ground state.", "r²SCAN+rVV10 puts Cu's and Ag's filled d levels too high, so such a compound's gap is typically 0.6 to 1.1 eV too narrow, and can close."], "values": {"formation_energy_with_its_atom_put_in_its_element_eV": 7.32, "the_same_with_no_atom_moved_eV": 8.33, "element_as": "hcp Sc (space group P6_3/mmc, ferromagnetic in r²SCAN+rVV10, unlike the real metal; the moments lower that metal by about 40 meV per Sc atom)", "change_of_net_moment_muB": 1.0}, "structure": {"cell": {"a": 6.163, "c": 12.914}, "sites": [["Ag", "2c", "1/3", "2/3", 0.25], ["Sc", "2a", 0, 0, 0.25], ["P", "4f", "1/3", "2/3", 0.6644], ["S", "12i", 0.0303, 0.3383, 0.6209]], "relaxed_in": "r²SCAN+rVV10", "starting_structure": "a measured one from the Crystallography Open Database"}, "ground_state": {"method": "r²SCAN+rVV10", "program": "dft", "energy_above_hull_meV_per_atom": 0, "magnetic_order": "none"}, "notes_on_the_results": {"notes": ["Relaxing moves the nearest atoms: 6 S by up to 0.11 Å outwards. One Ag atom moves into the empty site and leaves its own, so the defect is an antisite beside a vacancy of Ag. The distances that shorten by 0.4 Å or more, to under 3.6 Å, are 2 Ag–S from 4.28 to 2.63 Å and 2 Ag–S from 5.68 to 2.68 Å.", "The crystal's gap in r²SCAN+rVV10 is 2.15 eV, and the vacancy leaves 3.0 empty states about 0.2 eV above the valence band.", "A learned potential (PET-OMat) gave DFT its first guess. It also pushed the atoms around this vacancy to look for other minima, and the lowest that it reached in that way led DFT to a higher form. Four further starting structures for DFT had a new bond between two of the vacancy's anions, or one anion moved into the empty site. Those gave no clearly lower form. The potential also relaxed nearby atoms of other elements into the empty site. Only its lowest result was a further starting structure for DFT, with one Ag moved in from 3.6 Å away. That led to the lowest form. No run began with a new bond between the anions around the site that the Ag left, which might lower the form with the moved Ag. A form with the site still empty could persist behind a barrier, which wasn't calculated. Such a search can miss a still lower form. Also relaxed: the same site from its first guess, 0.33 eV higher (its largest move is Sc's 0.24 Å); the same site from a pushed guess, 0.64 eV higher (its largest move is S's 0.85 Å and its shortest new contact is S–S at 2.09 Å); the same site from a starting structure with an anion in the empty site, 1.06 eV higher (its largest move is S's 2.12 Å and its shortest new contact is S–S at 2.06 Å). Part of that comparison is only on the relaxation's coarser k-points."]}, "run_times": {"this_property": ["The learned potential PET-OMat, relaxations of a supercell with a vacancy (59 atoms, 1 defect position): 38 s on 16 vCPUs (AMD EPYC).", "r²SCAN+rVV10 relaxation in a fixed cell, 10 runs (59 atoms, 9 k-points): from 23 s (5 steps) to 72 s (17 steps) on 16 vCPUs (AMD EPYC), summing to 8.0 min.", "r²SCAN+rVV10 single point, 22 runs: from 8 s (20 atoms, 27 k-points) to 47 s (59 atoms, 9 k-points, spin-polarised) on 16 vCPUs (AMD EPYC), summing to 12 min.", "r²SCAN+rVV10 relaxation in a fixed cell, 2 runs (9 k-points): 2.3 min (60 atoms, 5 steps) and 6.0 min (59 atoms, 6 steps) on 4 vCPUs (Intel Xeon).", "r²SCAN+rVV10 relaxation in a fixed cell (59 atoms, 9 k-points, spin-polarised, 8 steps): 7.7 min on 16 vCPUs (Intel Xeon).", "r²SCAN+rVV10 single point, 7 runs: from 89 s to 4.5 min (both of those: 59 atoms, 9 k-points, spin-polarised) on 4 vCPUs (Intel Xeon), summing to 19 min.", "Together these used 9.4 vCPU-hours.", "Its runs, timed or not, include those on the perfect crystal, but not any shared ones behind its element's energy.", "Besides those, the learned potential PET-OMat, relaxations with an atom of another element moved into the empty site: 10 min on 16 vCPUs (AMD EPYC), for 64 vacancies at once."]}}